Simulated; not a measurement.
{"formula": "Ba2Pd4Bi3As", "space_group": "P-4m2", "property": "optical response and colour of a metal", "method": {"name": "r²SCAN+rVV10", "program": "dft", "known_error": "In our tests on 21 metals, its reflectance near 633 nm missed the measured one by 4 percentage points in the median, but by 19 to 28 in copper, TiN and AuAl₂, and in an earlier test by 38 in VN."}, "notes": ["The spectrum is that of independent particles, without local fields or spin–orbit coupling. The free electrons' damping isn't calculated, but taken as 0.1 eV. The transitions between bands are smeared by 0.1 eV, and their lifetimes, which would smooth peaks and dips, are left out.", "A reflectance is a flat surface's at normal incidence, and the colour is that of its mirror reflection in daylight. They and ε are means over polarisations. The film is free-standing and has that mean ε, and the sunlight is AM1.5G. The sphere is far smaller than the wavelength, and a value for a range is a mean over photon energy. The dip is the lowest clear local minimum from 390 to 750 nm, and its place is only rough.", "The lowest plasmon is taken as the first energy at which ε₁ rises through zero with an ε₂ under 2, or under 5 if that zero is sharp. The strongest peak of energy loss can lie far higher. Over 8 eV ε₁ often grazes zero, so the plasmon can be many eV wide, and another zero could have counted. Its energy hasn't been tested against measurement."], "structure": {"cell": {"a": 4.822, "c": 10.684}, "sites": [["Ba", "2g", 0, 0.5, 0.253], ["Pd", "1a", 0, 0, 0], ["Pd", "1b", 0.5, 0.5, 0], ["Pd", "2g", 0, 0.5, 0.612], ["Bi", "1c", 0.5, 0.5, 0.5], ["Bi", "2g", 0, 0.5, 0.8727], ["As", "1d", 0, 0, 0.5]], "relaxed_in": "r²SCAN+rVV10", "starting_structure": "a calculated one from the Alexandria database"}, "values": {"unscreened_plasma_energy_of_free_electrons_eV": 3.89, "least_unscreened_plasma_energy_over_polarisations_eV": 1.4, "polarisation_of_plasmon_and_onset": "across c", "lowest_plasmon_eV": 10.79, "interband_onset_eV": null, "reflectance_percent": {"450 nm": 31, "550 nm": 40, "633 nm": 54, "650 nm": 56}, "permittivity_at_633_nm": {"ε1": -4.6, "ε2": 8.1}, "dip_in_reflectance": {"wavelength_nm": 480, "reflectance_percent": 26}, "interband_ε2": {"0.5 eV": 63, "0.75 eV": 38, "1 eV": 34, "1.25 eV": 20, "1.5 eV": 13, "2 eV": 7.6, "3 eV": 8.9, "5 eV": 7.0}, "plasmonic_quality_−ε1/ε2_at_633_nm": 0.56, "colour_CIELAB": {"L*": 70, "a*": 13, "b*": 14, "C*": 19}, "sunlight_absorbed_by_an_opaque_piece_percent": 43, "daylight_through_a_10_nm_film_percent": 54, "width_of_hyperbolic_range_eV": 0.0, "absorption_of_a_small_sphere_in_water_um2_per_um3": {"400 to 700 nm": 26, "700 to 1350 nm": 7.0}, "mean_interband_ε2_from_800_to_2500_nm": 31}, "ground_state": {"method": "r²SCAN+rVV10", "program": "dft", "energy_above_hull_meV_per_atom": 36, "magnetic_order": "none"}, "notes_on_the_results": {"notes": ["The free electrons' plasma energy is 3.89 eV (4.7 across c and 1.4 along c). The plasmon is given for light polarised across c, where the crystal conducts best. That polarisation's ε₁ first rises through zero at 2.31 eV, but with an ε₂ of 5.1 that is too damped to count as a plasmon. The lowest zero that is sharp, or has little loss, is the plasmon at 10.79 eV. By axis, the lowest plasmons are: none under 8 eV (a zero at 2.31 eV is too damped) across c and 2.48 eV along c.", "Up to 8 eV, the mean ε₂ of the transitions between bands has a local peak of 8.9 at 3.0 eV. For light polarised across c, the ε₂ of the transitions between bands is already over 1 at 0.3 eV, the lowest energy that is looked at, so no onset is given. A clear window, in which it stays under 1 just above the plasmon, is looked for only where the plasmon lies under 5 eV.", "Between 0.5 and 5 eV, a small sphere of it in water absorbs with its most prominent peak at 2.23 eV, where its cross-section for each volume is 37 μm² per μm³ and ε is −1.3 + 5.3i for the polarisation that absorbs most. By 5 eV that cross-section has risen further, to 62. The sphere's plasmon needs ε₁ near −3.5 and a small ε₂.", "From 0.3 eV, the lowest energy that is looked at, to 0.75 eV, ε₁ is negative for one polarisation and positive for another, and that is the widest of several such stretches. But to count as hyperbolic it has to be larger in size than ε₂ in both, and no such range is 0.05 eV wide. Within that stretch it comes nearest at 0.30 eV, where ε is −221 + 174i across c and 64 + 99i along c."]}, "run_times": {"this_property": ["r²SCAN+rVV10 single point with independent-particle optics (10 atoms, 256 k-points, 128-point k-mesh for the optics, 177 bands, k·p interpolation between the k-points): 2.2 min on 4 vCPUs (AMD EPYC)."]}}